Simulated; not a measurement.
{"formula": "Hg4BeSe5", "space_group": "I-4", "property": "electric field gradients and quadrupole couplings", "method": {"name": "r²SCAN+rVV10", "program": "dft", "known_error": "These runs use's own PAW data, which differ from the ground state's."}, "notes": ["The gradients are for atoms at rest. Vzz is the tensor's principal value of largest size. A coupling is the size of eQVzz/h, for the isotope's tabulated quadrupole moment Q (Stone, IAEA, INDC(NDS)-0833, 2021). A site's number counts its element's sites in the structure's order.", "Spin–orbit coupling is left out, which can move the gradients at and beside Hg. In our tests it moved some heavy elements' by next to nothing, and Bi's in Bi₂Se₃ by over half.", "We haven't compared a gradient at Hg with measurement, so the known error doesn't cover it.", "The remaining notes are on the crystal's structure and ground state.", "With spin–orbit coupling a gap in r²SCAN+rVV10 is usually too narrow, so it needn't be nearer the real one than the gap without."], "caution": "Some of these results are doubtful; see the notes after them.", "structure": {"cell": {"a": 9.333, "c": 5.963}, "sites": [["Hg", "8g", 0.1007, 0.2872, 0.4986], ["Be", "2a", 0, 0, 0], ["Se", "2c", 0, 0.5, 0.25], ["Se", "8g", 0.0845, 0.8201, 0.7891]], "relaxed_in": "r²SCAN+rVV10", "starting_structure": "a calculated one, made by putting other elements into a structure from the Materials Project or the Crystallography Open Database and relaxing it with the learned potential PET-OMat"}, "values": {"sites": {"Hg": {"Vzz_1e21_V_per_m2": 7.8, "asymmetry": 0.48, "Vzz_axis": "at 70° to its shortest bond (to Se)", "isotope": "201Hg", "quadrupole_coupling_size_MHz": 73.0, "highest_NQR_line_MHz": 37.9}, "Be": {"Vzz_1e21_V_per_m2": 0.017, "asymmetry": 0.0, "isotope": "9Be", "quadrupole_coupling_size_MHz": 0.022, "highest_NQR_line_MHz": 0.011}, "Se1": {"Vzz_1e21_V_per_m2": -0.89, "asymmetry": 0.0}, "Se2": {"Vzz_1e21_V_per_m2": 4.41, "asymmetry": 0.97}}}, "ground_state": {"method": "r²SCAN+rVV10", "program": "dft", "energy_above_hull_meV_per_atom": 34, "magnetic_order": "none"}, "notes_on_the_results": {"notes": ["Where the asymmetry is near 1, Vzz's sign and axis say little.", "The remaining notes are on the crystal's structure and ground state.", "In r²SCAN+rVV10, a gap as narrow as this crystal's is often half the real one, or less."]}, "run_times": {"this_property": ["r²SCAN+rVV10 single point with electric field gradients (10 atoms, 160 k-points): 17 s on 4 vCPUs (Intel Xeon)."]}}